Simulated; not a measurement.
{"series": "one dangling bond's passivants (at H129, a dangling bond on O, backed by one Si) in a stack of SiO₂ on strained Si₀.₇₅Ge₀.₂₅(110), by the passivant", "what_changes": "the passivant", "about": "These values are gathered from the members' own records, and the series may have further members that aren't given here. A pair of members is compared in the methods that have both. The methods disagree on it if two put it in opposite orders, each by more than any stated margin, and it's otherwise too close to tell if one is within that margin. Signs are counted likewise. A percentage is null where the mean size is within the margin. Agreement between methods doesn't show that they're right.", "quantities": [{"quantity": "the energy that passivation takes up, in eV, with atoms exchanged with their elements and the Fermi level at mid-gap in Si₀.₇₅Ge₀.₂₅", "methods_and_checks": ["Plane-wave PAW DFT, with waves that fade out about a cutoff of 510 eV and end at 561, the one k-point (¼, ¼, ¼) and 0.01 eV of Gaussian smearing. The meta-GGA r²SCAN and the screened hybrid HSE06 each relaxed all the atoms, at a fixed lattice. The learned potential PET-MAD proposed the forms. Each defect is in its lowest held charge, and a group such as OH is whole unless a note says otherwise. A layer's band edges are calculated apart, in the same functional on a k-mesh, and lined up by the potential at its inner atoms. They are the bulk material's, and lack a thin layer's confinement, though a monolayer's are those of the lone sheet. A crystal's have r²SCAN's shift from spin–orbit coupling, which nothing else has, and a glass's lie in the tails of its bands. Against 10 measured activation energies of H₂'s reaction with dangling bonds and of the H's loss, with zero-point terms, HSE06 was 0.35 eV off on average (16% of their size). That missed our marks, but beat predicting no change between like cases. The others' mean misses were: HISS 0.36 eV (17%), r²SCAN 0.39 eV (18%). At the Si and Ge of a channel, its barriers counted from H₂ in the gas were on average 0.33 eV too low (21%), and its energies to free an H atom 0.48 eV too high (18%). Some of the measured barriers count from H₂ dissolved in the oxide, which could move that first error by 0.1 eV (6%) either way. Those are all in Si, SiGe, SiC or SiO₂, and no other material's, passivant's or step's energy was checked. r²SCAN's anharmonic X–H stretches were on average 2.6% from 12 measured ones, some of them on free surfaces. That failed our check, as it did no better between like cases than predicting no change. Against 10 measured levels of dangling bonds at Si and SiC under SiO₂, HSE06 was 0.58 eV off on average (28% of the gap). That failed our check, as it did no better between like cases than predicting no change. On Si its +1/0 levels were on average 0.31 eV too low (28%), and its 0/−1 levels 0.13 eV too high (12%). On SiC those of a C adatom over a second-layer C, which may not be the measured centre, were 2.01 eV too high (62%). Against 46 measured levels of main-group defects in bulk crystals, placed in the middle of such stacks' channels, HSE06 gave a value for 43, and was 0.13 eV off on average (7% of the gap). That missed our marks, but beat predicting no change between like cases. Against 24 measured levels of transition metals placed likewise, HSE06 was 0.18 eV off on average (13% of the gap). That passed our check. Against 9 measured levels in insulators, which are less surely assigned, HSE06 gave a value for 7, and was 0.54 eV off on average (8% of the insulator's calculated gap), mostly too low. That missed our marks, but beat predicting no change between like cases. Against 36 measured valence offsets at insulators, HSE06 was 0.73 eV off on average (36% of their size), mostly too low. That missed our marks, but beat predicting no change between like cases. HSE06's isotropic hyperfine couplings were a median of 22% from 9 measured ones. That missed our marks, but beat predicting no change between like cases."], "members": [{"member": "Cl in place of the O", "note": "At mid-gap HSE06 has the charge −1 when bare, and 0 with the passivant.", "HSE06": -0.21, "HISS": -0.22, "r²SCAN": -0.16}, {"member": "F in place of the O", "note": "At mid-gap HSE06 has the charge −1 when bare, and 0 with the passivant.", "HSE06": -2.74, "HISS": -2.89, "r²SCAN": -2.59}, {"member": "H", "note": "At mid-gap HSE06 has the charge −1 when bare, and 0 with the passivant.", "HSE06": -2.06, "HISS": -2.21, "r²SCAN": -1.88}], "agreement": {"margin": 0.05, "all methods": {"on_each_member's_sign": {"agree": 3, "disagree": 0}, "on_each_pair's_order": {"agree": 3, "disagree": 0}}, "HISS against HSE06": {"on_each_member's_sign": {"agree": 3, "disagree": 0}, "on_each_pair's_order": {"agree": 3, "disagree": 0}, "mean_difference": -0.103, "mean_absolute_difference_as_percent_of_the_mean_size": 6.2, "mean_absolute_difference_in_changes_between_members_as_percent_of_their_mean_size": 5.5}, "r²SCAN against HSE06": {"on_each_member's_sign": {"agree": 3, "disagree": 0}, "on_each_pair's_order": {"agree": 3, "disagree": 0}, "mean_difference": 0.127, "mean_absolute_difference_as_percent_of_the_mean_size": 7.6, "mean_absolute_difference_in_changes_between_members_as_percent_of_their_mean_size": 5.1}}}]}